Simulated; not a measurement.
{"series": "on amorphous InGaZnO₄ with 6.9 OH per nm²: ZnL₂ binds at O–H and loses L as HL", "what_changes": "the ligand L", "about": "These values are gathered from the members' own records, and the series may have further members that aren't given here. A pair of members is compared in the methods that have both. The methods disagree on it if two put it in opposite orders, each by more than any stated margin, and it's otherwise too close to tell if one is within that margin. Signs are counted likewise. A percentage is null where the mean size is within the margin. Agreement between methods doesn't show that they're right.", "quantities": [{"quantity": "the adsorption energy, in eV", "methods_and_checks": ["Plane-wave PAW DFT on slabs in VASP 6.6.1, with no zero-point terms. A learned potential proposed the structures, r²SCAN+rVV10 converged them, and any other method is a single point on those. This sort of step missed our check against measurements. Against 4 measured apparent activation energies, of silanes with silica's OH and of water with Al–CH₃, with zero-point terms added, r²SCAN+rVV10 was off by 0.27 eV on average (31% of their mean size), and too low in 2. On the same structures the error was 0.26 eV (30%) in HSE06-D3(BJ), 0.28 eV (33%) in rev-vdW-DF2, 0.48 eV (56%) in RPBE. Of 5 differences over 0.3 eV between those cases, r²SCAN+rVV10 had the right sign in 3, and was off by 0.45 eV (55%) on average. One reference was measured in supercritical CO₂, and one is our slope through two measured rates. No barrier of a metal precursor, or on a nitride, was checked. As a rough test of energies, one molecule's ligand exchanges in r²SCAN+rVV10 released this share of a whole cycle's measured heat, which includes the film's condensation: 72% for Al₂O₃. These checks, and any counts of repeated searches, are from calculations in our DFT code, another code. On our DFT code's structures for 81 cases, VASP's barriers and energies differed from that code's by a mean 0.016 eV in r²SCAN+rVV10 (1.4% of their mean size), by 0.009 eV or less in HSE06-D3(BJ) and RPBE (under 1%), and by 0.031 eV in rev-vdW-DF2 (3%). In the 38 quickest of 64 cases that were repeated whole, r²SCAN+rVV10's values differed by a median 0.013 eV (1%). But three of those searches ended with another path or site, and had values up to fourfold, or 1.5 eV, apart. RPBE has no dispersion term, so can put a state that dispersion binds, as it does a large adsorbed molecule, far too high. The methods' agreement is therefore also counted without it."], "members": [{"member": "Cl", "note": "It lies at whichever site of one amorphous patch its own search chose, so a difference from another member can be that of their sites.", "r²SCAN+rVV10": -2.32, "HSE06-D3(BJ)": -2.16, "rev-vdW-DF2": -1.82, "RPBE": -0.53}, {"member": "Me", "note": "It lies at whichever site of one amorphous patch its own search chose, so a difference from another member can be that of their sites.", "r²SCAN+rVV10": -1.03, "HSE06-D3(BJ)": -0.97, "rev-vdW-DF2": -0.73, "RPBE": 0.26}], "agreement": {"margin": 0.03, "all methods but RPBE": {"on_each_member's_sign": {"agree": 2, "disagree": 0}, "on_each_pair's_order": {"agree": 1, "disagree": 0}}, "all methods": {"on_each_member's_sign": {"agree": 1, "disagree": 1}, "on_each_pair's_order": {"agree": 1, "disagree": 0}}, "HSE06-D3(BJ) against r²SCAN+rVV10": {"on_each_member's_sign": {"agree": 2, "disagree": 0}, "on_each_pair's_order": {"agree": 1, "disagree": 0}, "mean_difference": 0.11, "mean_absolute_difference_as_percent_of_the_mean_size": 6.6, "mean_absolute_difference_in_changes_between_members_as_percent_of_their_mean_size": 7.8}, "rev-vdW-DF2 against r²SCAN+rVV10": {"on_each_member's_sign": {"agree": 2, "disagree": 0}, "on_each_pair's_order": {"agree": 1, "disagree": 0}, "mean_difference": 0.4, "mean_absolute_difference_as_percent_of_the_mean_size": 23.9, "mean_absolute_difference_in_changes_between_members_as_percent_of_their_mean_size": 15.5}, "RPBE against r²SCAN+rVV10": {"on_each_member's_sign": {"agree": 1, "disagree": 1}, "on_each_pair's_order": {"agree": 1, "disagree": 0}, "mean_difference": 1.54, "mean_absolute_difference_as_percent_of_the_mean_size": 91.9, "mean_absolute_difference_in_changes_between_members_as_percent_of_their_mean_size": 38.8}}}, {"quantity": "the reaction energy, in eV", "methods_and_checks": ["Plane-wave PAW DFT on slabs in VASP 6.6.1, with no zero-point terms. A learned potential proposed the structures, r²SCAN+rVV10 converged them, and any other method is a single point on those. This sort of step missed our check against measurements. Against 4 measured apparent activation energies, of silanes with silica's OH and of water with Al–CH₃, with zero-point terms added, r²SCAN+rVV10 was off by 0.27 eV on average (31% of their mean size), and too low in 2. On the same structures the error was 0.26 eV (30%) in HSE06-D3(BJ), 0.28 eV (33%) in rev-vdW-DF2, 0.48 eV (56%) in RPBE. Of 5 differences over 0.3 eV between those cases, r²SCAN+rVV10 had the right sign in 3, and was off by 0.45 eV (55%) on average. One reference was measured in supercritical CO₂, and one is our slope through two measured rates. No barrier of a metal precursor, or on a nitride, was checked. As a rough test of energies, one molecule's ligand exchanges in r²SCAN+rVV10 released this share of a whole cycle's measured heat, which includes the film's condensation: 72% for Al₂O₃. These checks, and any counts of repeated searches, are from calculations in our DFT code, another code. On our DFT code's structures for 81 cases, VASP's barriers and energies differed from that code's by a mean 0.016 eV in r²SCAN+rVV10 (1.4% of their mean size), by 0.009 eV or less in HSE06-D3(BJ) and RPBE (under 1%), and by 0.031 eV in rev-vdW-DF2 (3%). In the 38 quickest of 64 cases that were repeated whole, r²SCAN+rVV10's values differed by a median 0.013 eV (1%). But three of those searches ended with another path or site, and had values up to fourfold, or 1.5 eV, apart. RPBE has no dispersion term, so can put a state that dispersion binds, as it does a large adsorbed molecule, far too high. The methods' agreement is therefore also counted without it."], "members": [{"member": "Cl", "note": "It lies at whichever site of one amorphous patch its own search chose, so a difference from another member can be that of their sites.", "r²SCAN+rVV10": -0.28, "HSE06-D3(BJ)": -0.28, "rev-vdW-DF2": -0.14, "RPBE": 0.47}, {"member": "Me", "note": "It lies at whichever site of one amorphous patch its own search chose, so a difference from another member can be that of their sites.", "r²SCAN+rVV10": -1.49, "HSE06-D3(BJ)": -1.44, "rev-vdW-DF2": -1.34, "RPBE": -1.09}], "agreement": {"margin": 0.03, "all methods but RPBE": {"on_each_member's_sign": {"agree": 2, "disagree": 0}, "on_each_pair's_order": {"agree": 1, "disagree": 0}}, "all methods": {"on_each_member's_sign": {"agree": 1, "disagree": 1}, "on_each_pair's_order": {"agree": 1, "disagree": 0}}, "HSE06-D3(BJ) against r²SCAN+rVV10": {"on_each_member's_sign": {"agree": 2, "disagree": 0}, "on_each_pair's_order": {"agree": 1, "disagree": 0}, "mean_difference": 0.025, "mean_absolute_difference_as_percent_of_the_mean_size": 2.8, "mean_absolute_difference_in_changes_between_members_as_percent_of_their_mean_size": 4.1}, "rev-vdW-DF2 against r²SCAN+rVV10": {"on_each_member's_sign": {"agree": 2, "disagree": 0}, "on_each_pair's_order": {"agree": 1, "disagree": 0}, "mean_difference": 0.145, "mean_absolute_difference_as_percent_of_the_mean_size": 16.4, "mean_absolute_difference_in_changes_between_members_as_percent_of_their_mean_size": 0.8}, "RPBE against r²SCAN+rVV10": {"on_each_member's_sign": {"agree": 1, "disagree": 1}, "on_each_pair's_order": {"agree": 1, "disagree": 0}, "mean_difference": 0.575, "mean_absolute_difference_as_percent_of_the_mean_size": 65.0, "mean_absolute_difference_in_changes_between_members_as_percent_of_their_mean_size": 28.9}}}]}